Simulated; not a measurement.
{"fragment": "AlCl2I", "formula": "AlCl2I", "face": "NiAl(100)", "about": "Part of a network of reactions for the thermal atomic layer deposition of NiAl on itself. The slab was cut from the crystal at rev-vdW-DF2's lattice (a = 2.881 Å), and is 8.6 Å thick, with its lowest 57% of atoms held and Al outermost. In rev-vdW-DF2 its surface energy is 26% above that of the lowest face that was tried, (110), at chemical potentials midway between those of the film's equilibria with its two neighbouring solids. In rev-vdW-DF2's tests of this slab with Cl, CO and an adatom, a finer k-mesh than the energies' moved an energy of adsorption by up to 0.02 eV (1.4%), a wider cell (where the site was the same) by 0.007 eV (0.4%), and more held layers by 0.03 eV (1.9%), where the percentages are of those energies' mean size.", "method": "Plane-wave PAW DFT. rev-vdW-DF2 made the structures and vibrations, from starts that learned potentials proposed, and r²SCAN+rVV10, optB88-vdW and RPBE are single points on those structures. optB88-vdW is close kin to rev-vdW-DF2, so their agreement shows little, and RPBE has no dispersion, so it binds large fragments too weakly. A star marks what is adsorbed. Each fragment is alone in its cell on a clean face, where a film that grows is crowded and rough. Energies are electronic, with no zero-point energy unless they say so. The slab is Al48Ni36, with its lowest 48 atoms held, in a cell of 1.00 nm² by 27.5 Å, with a dipole correction. Its k-mesh is 2×2 shifted for structures and 3×3 shifted for energies, which are extrapolated from a Gaussian smearing of 0.2 eV. Each energy had a search for lower electronic states. rev-vdW-DF2's also tested for a magnet, and the other methods have spin only where it found one. Free molecules and solids were relaxed in rev-vdW-DF2 too, in cells and meshes of their own, and each method has one cutoff for them and the slab. Atoms count as bonded within 1.22 times the sum of their covalent radii plus 0.1 Å, and hollows of different stacking aren't told apart. Wavenumbers are with the slab held still, so by the reduced mass the stretch of a bond to one of its atoms is too low, by up to about half where that atom is much the lighter.", "search": "The learned potential PET-MAD relaxed 112 starts, which were made by docking it at random sites. It then tried 64 changes to the lowest. Another learned potential relaxed 144 more starts. DFT relaxed 5 of the proposed structures.", "known_errors": ["Against 9 binding energies of H, O and small molecules on Ru, Rh and Ir, derived from measurements, the mean absolute error was 0.33 eV (29% of the mean size) in rev-vdW-DF2, 0.49 (43%) in r²SCAN+rVV10, 0.33 (29%) in optB88-vdW and 0.29 (25%) in RPBE. In rev-vdW-DF2, all of them were too strong. RPBE's error is mostly that of NH₃ and two alkanes, which it binds too weakly or not at all. In rev-vdW-DF2, 7 differences between them of over 0.2 eV (0.61 on average) were 25% off, and 100% had the right sign. So rev-vdW-DF2 missed our pass mark (0.2 eV and 25%, with differences under 50% off and 85% right in sign). Trends between faces are barely tested. No measured case had a halogen, a precursor or a large ligand, or was on Mo or a compound.", "In all 26 whole reactions that were checked against tabulated enthalpies (of metal halides, carbonyls and RuO₄), all four methods put the way from the gaseous precursor to the film too far uphill, by a mean 1.6 to 1.9 eV a molecule (47% to 57% of the mean size). Their spread doesn't show this error, and how it's shared among the steps is unknown.", "A random 75 early fragments were searched again, about three times as hard and from another seed. In rev-vdW-DF2 that found a state over 0.1 eV lower (3% of a mean formation energy) in 6 of them, by at most 0.8 eV. The larger ones among them had had about 50 to 65 starts on PET-MAD, where later ones have 112."], "first_starts_that_became_something_else_on_PET-MAD": {"AlCl2* + I*": 32, "AlClI* + Cl*": 3}, "adsorption_energy_eV": {"reaction": "AlCl2I(g) → AlCl2I*", "rev-vdW-DF2": -2.9, "r²SCAN+rVV10": -3.07, "optB88-vdW": -2.97, "RPBE": -1.98, "range": "1.09 eV, 40% of their mean size (0.17 eV without RPBE)", "signs": "agree"}, "formation_energy_eV": {"reaction": "Al(solid) + 2 HCl(g) + HI(g) → AlCl2I* + 1.5 H2(g)", "rev-vdW-DF2": -5.8, "r²SCAN+rVV10": -6.08, "optB88-vdW": -6.13, "RPBE": -4.79, "range": "1.34 eV, 24% of their mean size (0.33 eV without RPBE)", "signs": "agree"}, "desorption": {"about": "Whole, by detailed balance with an ideal gas, assuming that every collision sticks with no barrier, on 15 sites a nm². It may react sooner. The adsorbate's atoms vibrate harmonically on a rigid slab, with imaginary modes and those under 50 cm⁻¹ raised to that, which understates the entropy of what is loosely bound.", "°C": [200, 300, 400], "rev-vdW-DF2_zero_point_change_on_adsorbing_eV": 0.01, "free_energy_of_adsorption_at_10_Pa_eV": {"rev-vdW-DF2": [-1.58, -1.32, -1.06], "r²SCAN+rVV10": [-1.74, -1.48, -1.22], "optB88-vdW": [-1.64, -1.38, -1.12], "RPBE": [-0.65, -0.39, -0.13]}, "log10_rate_constant_per_s": {"rev-vdW-DF2": [-13.1, -7.9, -4.3], "r²SCAN+rVV10": [-14.8, -9.3, -5.5], "optB88-vdW": [-13.8, -8.4, -4.7], "RPBE": [-3.2, 0.3, 2.7], "range": [11.6, 9.6, 8.2], "range_without_RPBE": [1.7, 1.4, 1.2]}}, "in_rev-vdW-DF2": {"bonded": "Al to 1 Al; Cl to 1 Al; I to 1 Al", "bonds_to_the_slab_Å": {"Al1–Al(s)": [2.53], "Cl3–Al(s)": [2.35], "I4–Al(s)": [2.73]}, "own_bonds_Å": {"Al1–Cl2": 2.12, "Al1–Cl3": 2.37, "Al1–I4": 2.77}, "bader_charge_e": -1.32, "bader_charges_e": {"Al1": 1.11, "Cl2": -0.81, "Cl3": -0.89, "I4": -0.73}, "work_function_eV": {"clean": 4.22, "with_it": 4.82}, "largest_move_of_a_slab_atom_Å": 0.1, "wavenumbers_cm-1": "29 38 49 67 92 94 110 160 198 233 293 516", "poses_and_their_eV_above_it_on_the_structures_mesh": [["Al to 1 Al; Cl to 1 Al; I to 1 Al", 0.0], ["Al to 1 Al; Cl to 1 Al (×2)", 0.12]], "structure_Å": "Al1 0.00 0.00 2.50; Cl2 0.91 0.44 4.37; Cl3 -1.88 1.43 2.39; I4 -1.25 -2.45 2.76; Al(s) 0.60 -0.09 0.05; Al(s) -1.87 1.48 0.05; Al(s) -1.09 -2.48 0.03"}, "doubts": ["Some of these results are doubtful; see the notes after them."], "notes_on_the_results": {"doubts": ["In DFT 2 of its 5 starts didn't stay whole, and the lowest of those became AlCl2* + I*, so this minimum may be a high and short-lived one, whose energy is no guide to how strongly the face binds it."]}, "run_times": ["a search for a fragment's poses with the learned potential PET-MAD (88 atoms): 397 s on 16 vCPUs (AMD EPYC).", "relaxations with a learned potential, and not DFT (88 atoms): 22 s on one shared H100.", "rev-vdW-DF2 relaxation of a slab, 6 runs (84 to 88 atoms): 53 to 236 s each on 16 vCPUs (AMD EPYC, Intel Xeon).", "rev-vdW-DF2 single point on a slab, with a search for lower electronic states, 3 runs (84 to 88 atoms): 37 to 256 s each on 16 vCPUs (AMD EPYC, Intel Xeon).", "r²SCAN+rVV10 single point on a slab, with a search for lower electronic states, 2 runs (84 to 88 atoms): 127 to 130 s each on 16 vCPUs (AMD EPYC).", "optB88-vdW single point on a slab, with a search for lower electronic states, 2 runs (84 to 88 atoms): 73 s each on 16 vCPUs (Intel Xeon).", "RPBE single point on a slab, with a search for lower electronic states, 2 runs (84 to 88 atoms): 34 to 44 s each on 16 vCPUs (AMD EPYC, Intel Xeon).", "rev-vdW-DF2 force constants of an adsorbate by finite differences in the DFT code (88 atoms): 407 s on 16 vCPUs (AMD EPYC)."]}